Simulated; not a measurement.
{"formula": "Tl4PbTe3", "space_group": "I4/mcm", "property": "relaxed structure and ground state", "method": {"name": "MS2", "program": "VASP 6.6.1", "in_general": "The crystal is relaxed with density functional theory in VASP, a plane-wave PAW code, using MS2, a meta-GGA functional, with spin. DFT starts from a learned potential's guess (PET-MAD or PET-OMat) where that lies near the starting structure, and from the starting structure too where the guess goes far. A few collinear magnetic orders are tried wherever a moment survives, and the relaxation keeps the starting symmetry unless such an order lowers it. All this is at 0 K, for perfectly ordered crystals, without zero-point energy, spin–orbit coupling, a Hubbard U or long-range dispersion forces. VASP gives the energies, forces and stresses, and our own optimiser moves the atoms and the cell, with the stress corrected for the finite cutoff. In our tests, runs on one structure settled in states up to 0.17 eV per atom apart, and volumes were up to 8% too small."}, "values": {"volume_Å3_per_atom": 31.33, "density_g_per_cm3": 9.33, "formation_energy_eV_per_atom": -0.289, "band_gap_eV": 0.0, "magnetic_order": "none"}, "structure": {"cell": {"a": 8.771, "c": 13.032}, "sites": [["Tl", "16l", 0.1458, 0.6458, 0.1603], ["Pb", "4c", 0, 0, 0], ["Te", "4a", 0, 0, 0.25], ["Te", "8h", 0.3374, 0.8374, 0]], "relaxed_in": "MS2", "starting_structure": "a measured one from the Crystallography Open Database", "before_relaxation": {"space_group": "I4/mcm", "cell": {"a": 8.849, "c": 13.059}, "sites": [["Tl", "16l", 0.1476, 0.6476, 0.162], ["Pb", "4c", 0, 0, 0], ["Te", "4a", 0, 0, 0.25], ["Te", "8h", 0.336, 0.836, 0]]}}, "measured": ["Measured at an unlisted temperature: a = 8.849 Å and c = 13.059 Å (Inorganic Materials (USSR) 24, 1265, 1988; COD 1539243). The relaxed volume is 2.0% smaller. In the measured cell, the relaxed fractional coordinates put every atom within 0.04 Å of its measured place."], "notes_on_the_results": {"notes": ["Relaxed Tl₄PbTe₃: space group I4/mcm, 16 atoms in the primitive cell, 31.33 Å³ per atom, 9.33 g/cm³", "Neighbours: Tl has 5 Te (1 at 3.16, 2 at 3.42 and 2 at 3.56 Å) and 4 Tl (2 at 3.46, 1 at 3.48 and 1 at 3.62 Å). Pb has 6 Te (2 at 3.26 and 4 at 3.28 Å) [PbTe₆ octahedron]. Te1 has 2 Pb at 3.26 Å and 8 Tl at 3.56 Å. Te2 has 6 Tl (2 at 3.16 and 4 at 3.42 Å) and 2 Pb at 3.28 Å. The shortest Tl–Pb distance is 3.96 Å.", "Formation energy: −0.289 eV per atom, from hcp Tl (space group P6_3/mmc), fcc Pb (space group Fm-3m) and trigonal Te (space group P3_121).", "Magnetism: no moments survive from a start with parallel spins.", "Band gap (MS2): none, or under 0.05 eV, as the valence and conduction bands touch or nearly do. They are at most 0.01 eV apart, and the search goes no further. The density of states at the Fermi level, averaged over about 0.1 eV, is under 0.02 per eV per atom."]}, "run_times": {"this_calculation": ["VASP, MS2 single point (16 atoms, 2×2×2 k-mesh, spin-polarised, light settings): 6.1 min on 4 vCPUs (Intel Xeon).", "VASP, MS2 single point (16 atoms, 5×5×5 k-mesh): 4.2 min on 16 vCPUs (Intel Xeon).", "The learned potential PET-OMat, finite-difference Hessian to precondition DFT's relaxation, 2 runs (16 atoms): 9 to 14 s each on 4 vCPUs (Intel Xeon).", "VASP, MS2 relaxation, 2 runs (16 atoms): 8.0 min (3×3×3 k-mesh, 5 steps) and 9.6 min (75 k-points, 3 steps) on 16 vCPUs (AMD EPYC).", "VASP, MS2 single point with band energies (16 atoms, 5×5×5 k-mesh, bands at 137 k-points): 30 min on 16 vCPUs (Intel Xeon).", "Together these used 14 vCPU-hours."]}}